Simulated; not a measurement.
{"material": "amorphous Dy₂Si₂O₇ on 3C-SiC", "family": "amorphous insulators on silicon, germanium and other cubic channels", "design": {"channel": "3C-SiC", "host": "Dy", "guest": "Si", "share": 0.5, "nitrogen": 0}, "what": "one periodic stack of amorphous Dy₂Si₂O₇ and 3C-SiC(001), with two interfaces", "formula": "Dy16C60O76Si86", "method": "A stack is periodic, with two abrupt interfaces on 3C-SiC(001), and has no native oxide, interlayer, hydrogen or fixed charge. Both of the channel's faces end in Si. The insulator has just enough extra anions to take the electrons of the faces' cut bonds. The insulator was melted and quenched between the faces by the learned potential PET-MAD, with every mass set to 25 u, under restraints that keep the channel whole, its back bonds free of anions, the anions apart and the film unpolarised. Then r²SCAN relaxed it for up to about eight steps at one k-point, with the channel's inner planes held, and lined up the two sides by the potentials at their atoms. The insulator's edges are medians over 6 cells of the glass alone, which PET-MAD quenched and r²SCAN relaxed. They are from PBE0 with 1/ε∞ of exact exchange, in one snapshot of PET-MAD's zero-point and 300 K vibrations. The channel's edges are HSE06's at r²SCAN's lattice, with the valence edge raised as spin–orbit coupling raises r²SCAN's. The code is our DFT code, but for the channel's lattice and spin–orbit shift and the glass's ε∞, which are VASP's.", "check_against_measurements": {"summary": "This method failed its check, against internal photoemission from one group on 12 channels and photoemission from seven groups on silicon. Between channels, a change in the insulator's conduction edge over the channel's valence edge was 0.68 eV off (root mean square), where 0.5 was allowed and predicting no change gives 0.70. A change of insulator was 0.69 eV off for electrons, against 0.64, and 0.87 for holes, against 0.92. Without silica, both were about twice as far off as predicting no change. Against internal photoemission, the conduction edges of insulators other than silica lay 0.5 eV too low on silicon, on average, and 0.5 eV too high on germanium. Barriers for holes were 0.7 eV too high on average, and Al₂O₃'s and HfO₂'s on silicon 0.9 to 2.3 eV too high. Nine of the alloy channels weren't compared, SiGe among them. The channel's gap, which the barrier for electrons subtracts, is unchecked, as are the density, the permittivity and the bonds.", "properties": {}}, "known_limit": "Where our DFT code holds a lanthanide's 4f shell in the core, it uses pslibrary's PAW files with an added f projector. That projector was set by agreement with VASP, so a repeat in VASP isn't wholly independent.", "caveats": ["The potential feels no long-range field, and it sets where the ions near the interface end up, and so the interface's dipole. Melting eight pairs again in r²SCAN moved their mean barriers by up to 0.7 eV, and the standard errors leave that out.", "A stack has a gap if r²SCAN gives it over 0.3 eV at its one k-point. The others are averaged in, and the mean is unsound if they are the majority.", "The learned potential treated Dy as Y. DFT has Dy with its 4f shell in the core, so the edges leave out any 4f levels.", "By our own rule, a cell is partly crystallised if its cations' strongest Bragg peak is over half a perfect crystal's. Glassy ones have 0.15 to 0.4 of it, and some lie between.", "The hybrid's gaps of these glasses can miss those of real films by about 2 eV either way. Silica's is 9.9 eV against a measured 8.9 (Afanas'ev and Stesmans, 2000)."], "against_photoemission": "This very pair wasn't compared. In the check's SiO₂ on 3C-SiC, the insulator's conduction edge over the channel's valence edge is within 0.1 eV of one group's measured value, and the barrier for holes is 1.09 eV above what follows from that group's gap of the insulator. This design may miss by another amount.", "this_stack": {"electron_barrier_ev": 3.197, "hole_barrier_ev": 1.841, "r2scan_gap_at_one_k_point_ev": 2.689}, "mean_of_all_stacks": {"electron_barrier_ev": 3.267, "hole_barrier_ev": 1.771, "percent_with_a_gap": 100.0}, "partly_crystallised": false, "strongest_bragg_peak_of_the_cations": 0.278, "mean_atom_of_the_channel_faces": {"bonds_to_insulator_anions": 2.0, "bonds_to_insulator_cations": 0.0, "bonds_along_the_face": 0.0, "share_with_under_four_bonds": 0.0}, "largest_force_left_ev_angstrom": 0.083, "quench_ps": 13.8, "structure_from_learned_potential": {"lattice_angstrom": [[8.708, 4.354, 0.0], [-4.354, 8.708, 0.0], [0.0, 0.0, 32.419]], "sites_fractional": [["Si", 0.0375, 0.0034, 0.4066], ["Si", 0.316, 0.1047, 0.399], ["Si", 0.1846, 0.3949, 0.4], ["Si", 0.4727, 0.4803, 0.4075], ["Si", 0.3908, 0.7951, 0.3999], ["Si", 0.6694, 0.899, 0.4054], ["Si", 0.6022, 0.2008, 0.4015], ["Si", 0.8963, 0.2999, 0.4025], ["Si", 0.8294, 0.6208, 0.4042], ["Si", 0.1127, 0.7022, 0.3999], ["C", 0.2497, 0.2499, 0.3675], ["C", 0.3523, 0.9495, 0.3674], ["C", 0.4499, 0.64, 0.3716], ["C", 0.5451, 0.3502, 0.3702], ["C", 0.646, 0.0489, 0.3693], ["C", 0.7545, 0.7597, 0.3712], ["C", 0.8482, 0.4564, 0.3715], ["C", 0.9525, 0.1446, 0.3724], ["C", 0.0581, 0.8548, 0.3695], ["C", 0.1501, 0.5488, 0.3676], ["Si", 0.0987, 0.1978, 0.3355], ["Si", 0.2022, 0.9016, 0.3344], ["Si", 0.3013, 0.597, 0.3352], ["Si", 0.3995, 0.3008, 0.3348], ["Si", 0.5011, 0.9999, 0.3344], ["Si", 0.6024, 0.6976, 0.3373], ["Si", 0.6978, 0.4034, 0.337], ["Si", 0.801, 0.0964, 0.337], ["Si", 0.9025, 0.8061, 0.3364], ["Si", 0.9981, 0.501, 0.3353], ["C", 0.15, 0.05, 0.3022], ["C", 0.45, 0.15, 0.3022], ["C", 0.35, 0.45, 0.3022], ["C", 0.65, 0.55, 0.3022], ["C", 0.55, 0.85, 0.3022], ["C", 0.85, 0.95, 0.3022], ["C", 0.75, 0.25, 0.3022], ["C", 0.05, 0.35, 0.3022], ["C", 0.95, 0.65, 0.3022], ["C", 0.25, 0.75, 0.3022], ["Si", 0.0, 0.0, 0.2686], ["Si", 0.3, 0.1, 0.2686], ["Si", 0.2, 0.4, 0.2686], ["Si", 0.5, 0.5, 0.2686], ["Si", 0.4, 0.8, 0.2686], ["Si", 0.7, 0.9, 0.2686], ["Si", 0.6, 0.2, 0.2686], ["Si", 0.9, 0.3, 0.2686], ["Si", 0.8, 0.6, 0.2686], ["Si", 0.1, 0.7, 0.2686], ["C", 0.25, 0.25, 0.235], ["C", 0.35, 0.95, 0.235], ["C", 0.45, 0.65, 0.235], ["C", 0.55, 0.35, 0.235], ["C", 0.65, 0.05, 0.235], ["C", 0.75, 0.75, 0.235], ["C", 0.85, 0.45, 0.235], ["C", 0.95, 0.15, 0.235], ["C", 0.05, 0.85, 0.235], ["C", 0.15, 0.55, 0.235], ["Si", 0.1, 0.2, 0.2015], ["Si", 0.2, 0.9, 0.2015], ["Si", 0.3, 0.6, 0.2015], ["Si", 0.4, 0.3, 0.2015], ["Si", 0.5, 1.0, 0.2015], ["Si", 0.6, 0.7, 0.2015], ["Si", 0.7, 0.4, 0.2015], ["Si", 0.8, 0.1, 0.2015], ["Si", 0.9, 0.8, 0.2015], ["Si", 1.0, 0.5, 0.2015], ["C", 0.15, 0.05, 0.1679], ["C", 0.45, 0.15, 0.1679], ["C", 0.35, 0.45, 0.1679], ["C", 0.65, 0.55, 0.1679], ["C", 0.55, 0.85, 0.1679], ["C", 0.85, 0.95, 0.1679], ["C", 0.75, 0.25, 0.1679], ["C", 0.05, 0.35, 0.1679], ["C", 0.95, 0.65, 0.1679], ["C", 0.25, 0.75, 0.1679], ["Si", 0.0, 0.0, 0.1343], ["Si", 0.3, 0.1, 0.1343], ["Si", 0.2, 0.4, 0.1343], ["Si", 0.5, 0.5, 0.1343], ["Si", 0.4, 0.8, 0.1343], ["Si", 0.7, 0.9, 0.1343], ["Si", 0.6, 0.2, 0.1343], ["Si", 0.9, 0.3, 0.1343], ["Si", 0.8, 0.6, 0.1343], ["Si", 0.1, 0.7, 0.1343], ["C", 0.25, 0.25, 0.1007], ["C", 0.35, 0.95, 0.1007], ["C", 0.45, 0.65, 0.1007], ["C", 0.55, 0.35, 0.1007], ["C", 0.65, 0.05, 0.1007], ["C", 0.75, 0.75, 0.1007], ["C", 0.85, 0.45, 0.1007], ["C", 0.95, 0.15, 0.1007], ["C", 0.05, 0.85, 0.1007], ["C", 0.15, 0.55, 0.1007], ["Si", 0.0978, 0.1979, 0.0647], ["Si", 0.2046, 0.9003, 0.0653], ["Si", 0.3018, 0.5977, 0.0688], ["Si", 0.3991, 0.2959, 0.0673], ["Si", 0.4963, 0.9983, 0.0658], ["Si", 0.5993, 0.7001, 0.0683], ["Si", 0.6991, 0.4013, 0.0688], ["Si", 0.8029, 0.1024, 0.0664], ["Si", 0.9009, 0.8038, 0.0677], ["Si", 0.9971, 0.501, 0.0681], ["C", 0.156, 0.0494, 0.0273], ["C", 0.4456, 0.1486, 0.0307], ["C", 0.3493, 0.4473, 0.0357], ["C", 0.65, 0.5503, 0.0357], ["C", 0.549, 0.8455, 0.0335], ["C", 0.8555, 0.9533, 0.0313], ["C", 0.7467, 0.2552, 0.0349], ["C", 0.0396, 0.3519, 0.0319], ["C", 0.9496, 0.653, 0.0358], ["C", 0.2556, 0.7431, 0.0346], ["Si", 0.0133, 0.9725, 0.9952], ["Si", 0.3004, 0.1265, 0.9903], ["Si", 0.1938, 0.4131, 0.004], ["Si", 0.5047, 0.485, 0.0034], ["Si", 0.4092, 0.7678, 0.9996], ["Si", 0.6977, 0.9031, 0.0017], ["Si", 0.6022, 0.1968, 0.0013], ["Si", 0.875, 0.3332, 0.999], ["Si", 0.795, 0.6177, 0.0037], ["Si", 0.1043, 0.6901, 0.0039], ["O", 0.5314, 0.2385, 0.5382], ["O", 0.3129, 0.3789, 0.7246], ["Dy", 0.5418, 0.0467, 0.7818], ["Dy", 0.3212, 0.2613, 0.5142], ["O", 0.4758, 0.737, 0.6468], ["Dy", 0.8866, 0.9446, 0.8402], ["O", 0.0662, 0.4871, 0.7739], ["O", 0.519, 0.9344, 0.8479], ["O", 0.1216, 0.8497, 0.6242], ["O", 0.6994, 0.0251, 0.7305], ["O", 0.9033, 0.3593, 0.5777], ["Si", 0.9856, 0.4024, 0.619], ["O", 0.639, 0.9518, 0.6542], ["O", 0.0702, 0.2853, 0.6454], ["O", 0.8218, 0.8836, 0.5165], ["O", 0.9084, 0.0096, 0.6852], ["O", 0.0434, 0.3482, 0.4256], ["O", 0.5858, 0.6482, 0.5095], ["O", 0.0378, 0.2829, 0.9084], ["Si", 0.3494, 0.5955, 0.8582], ["O", 0.058, 0.8212, 0.9768], ["O", 0.3591, 0.4484, 0.8809], ["O", 0.9182, 0.3134, 0.7394], ["O", 0.5063, 0.6642, 0.8587], ["O", 0.7472, 0.7816, 0.8464], ["Dy", 0.4996, 0.0693, 0.5834], ["O", 0.8421, 0.4838, 0.9774], ["Dy", 0.7564, 0.262, 0.5361], ["Dy", 0.1558, 0.0832, 0.6192], ["Si", 0.8856, 0.7144, 0.7353], ["O", 0.2937, 0.1379, 0.5687], ["O", 0.4703, 0.886, 0.7147], ["O", 0.5565, 0.4639, 0.4511], ["Dy", 0.0144, 0.5258, 0.5349], ["O", 0.7344, 0.6432, 0.4438], ["O", 0.818, 0.5672, 0.7504], ["O", 0.098, 0.5092, 0.6001], ["Si", 0.7587, 0.9093, 0.5624], ["Si", 0.758, 0.9454, 0.6898], ["O", 0.0033, 0.0457, 0.9503], ["O", 0.5276, 0.4477, 0.6712], ["O", 0.0576, 0.0376, 0.8008], ["Si", 0.3961, 0.4941, 0.6969], ["O", 0.8942, 0.4838, 0.654], ["Dy", 0.1329, 0.6985, 0.7859], ["Dy", 0.2478, 0.2645, 0.8988], ["O", 0.4542, 0.1546, 0.4267], ["O", 0.3215, 0.1057, 0.7846], ["Dy", 0.3554, 0.9014, 0.8977], ["O", 0.4532, 0.6104, 0.7308], ["Dy", 0.6796, 0.5911, 0.6503], ["O", 0.7275, 0.0678, 0.5731], ["O", 0.7752, 0.774, 0.7], ["O", 0.2478, 0.7189, 0.873], ["Si", 0.0206, 0.8521, 0.5831], ["Si", 0.5515, 0.6805, 0.5576], ["Dy", 0.2527, 0.6697, 0.6127], ["O", 0.391, 0.6722, 0.5635], ["Si", 0.8521, 0.9897, 0.4788], ["O", 0.9766, 0.9394, 0.4488], ["Dy", 0.345, 0.3541, 0.7909], ["O", 0.2514, 0.7498, 0.4256], ["O", 0.4601, 0.6208, 0.9776], ["O", 0.7259, 0.9709, 0.4464], ["O", 0.3707, 0.8585, 0.9618], ["O", 0.3357, 0.0961, 0.9418], ["O", 0.7473, 0.7581, 0.9778], ["O", 0.838, 0.2405, 0.959], ["O", 0.5397, 0.2581, 0.809], ["O", 0.5525, 0.3436, 0.9778], ["O", 0.869, 0.1431, 0.4933], ["Dy", 0.719, 0.2611, 0.8453], ["O", 0.7664, 0.0863, 0.8064], ["O", 0.2653, 0.5536, 0.6713], ["O", 0.2991, 0.8114, 0.7677], ["O", 0.5246, 0.8415, 0.4256], ["O", 0.0257, 0.0122, 0.5709], ["O", 0.9801, 0.6516, 0.4263], ["O", 0.8543, 0.8215, 0.5942], ["O", 0.3201, 0.4355, 0.4272], ["O", 0.3079, 0.566, 0.8103], ["O", 0.6489, 0.5886, 0.5865], ["O", 0.8396, 0.109, 0.8872], ["O", 0.2403, 0.2847, 0.9755], ["Si", 0.4814, 0.8904, 0.664], ["Si", 0.1983, 0.1059, 0.8183], ["O", 0.0377, 0.6772, 0.7184], ["O", 0.7467, 0.2543, 0.4242], ["O", 0.6471, 0.048, 0.978], ["O", 0.9185, 0.8185, 0.774], ["Si", 0.9337, 0.1702, 0.924], ["Dy", 0.0837, 0.453, 0.7009], ["Dy", 0.9097, 0.0945, 0.7487], ["O", 0.7889, 0.4626, 0.5018], ["O", 0.5636, 0.7896, 0.7837], ["O", 0.8404, 0.4024, 0.8161], ["O", 0.2255, 0.0428, 0.8644], ["Si", 0.441, 0.7635, 0.7488], ["O", 0.1798, 0.4131, 0.5149], ["O", 0.1838, 0.0647, 0.4274], ["O", 0.1869, 0.2685, 0.8302], ["Si", 0.5887, 0.7859, 0.8351], ["Si", 0.6692, 0.549, 0.4797], ["Si", 0.905, 0.4397, 0.7727], ["O", 0.1501, 0.5515, 0.978], ["O", 0.5978, 0.8492, 0.5636], ["O", 0.0761, 0.7331, 0.5531], ["O", 0.3811, 0.0002, 0.6412]]}, "structure_after_r2scan": {"lattice_angstrom": [[8.708, 4.354, 0.0], [-4.354, 8.708, 0.0], [0.0, 0.0, 32.419]], "sites_fractional": [["Si", 0.0367, 0.004, 0.4065], ["Si", 0.316, 0.1046, 0.3989], ["Si", 0.1857, 0.3952, 0.3997], ["Si", 0.4733, 0.4802, 0.4079], ["Si", 0.3911, 0.7949, 0.3997], ["Si", 0.6699, 0.8992, 0.4055], ["Si", 0.6023, 0.2005, 0.4012], ["Si", 0.8971, 0.3001, 0.4022], ["Si", 0.8286, 0.6203, 0.4042], ["Si", 0.1125, 0.7026, 0.3997], ["C", 0.2503, 0.25, 0.3674], ["C", 0.3524, 0.9494, 0.3673], ["C", 0.45, 0.6395, 0.3716], ["C", 0.5456, 0.3507, 0.3703], ["C", 0.6466, 0.0485, 0.3692], ["C", 0.7539, 0.7592, 0.3714], ["C", 0.8485, 0.4568, 0.3714], ["C", 0.9529, 0.1447, 0.3722], ["C", 0.0573, 0.8552, 0.3695], ["C", 0.1502, 0.549, 0.3675], ["Si", 0.0992, 0.1977, 0.3357], ["Si", 0.202, 0.9019, 0.3346], ["Si", 0.3017, 0.5969, 0.3354], ["Si", 0.3999, 0.3012, 0.335], ["Si", 0.5012, 0.9997, 0.3346], ["Si", 0.6021, 0.6977, 0.3375], ["Si", 0.698, 0.4034, 0.3371], ["Si", 0.8011, 0.0966, 0.3371], ["Si", 0.9021, 0.8058, 0.3365], ["Si", 0.9983, 0.5012, 0.3354], ["C", 0.15, 0.05, 0.3022], ["C", 0.45, 0.15, 0.3022], ["C", 0.35, 0.45, 0.3022], ["C", 0.65, 0.55, 0.3022], ["C", 0.55, 0.85, 0.3022], ["C", 0.85, 0.95, 0.3022], ["C", 0.75, 0.25, 0.3022], ["C", 0.05, 0.35, 0.3022], ["C", 0.95, 0.65, 0.3022], ["C", 0.25, 0.75, 0.3022], ["Si", 0.0, 0.0, 0.2686], ["Si", 0.3, 0.1, 0.2686], ["Si", 0.2, 0.4, 0.2686], ["Si", 0.5, 0.5, 0.2686], ["Si", 0.4, 0.8, 0.2686], ["Si", 0.7, 0.9, 0.2686], ["Si", 0.6, 0.2, 0.2686], ["Si", 0.9, 0.3, 0.2686], ["Si", 0.8, 0.6, 0.2686], ["Si", 0.1, 0.7, 0.2686], ["C", 0.25, 0.25, 0.235], ["C", 0.35, 0.95, 0.235], ["C", 0.45, 0.65, 0.235], ["C", 0.55, 0.35, 0.235], ["C", 0.65, 0.05, 0.235], ["C", 0.75, 0.75, 0.235], ["C", 0.85, 0.45, 0.235], ["C", 0.95, 0.15, 0.235], ["C", 0.05, 0.85, 0.235], ["C", 0.15, 0.55, 0.235], ["Si", 0.1, 0.2, 0.2015], ["Si", 0.2, 0.9, 0.2015], ["Si", 0.3, 0.6, 0.2015], ["Si", 0.4, 0.3, 0.2015], ["Si", 0.5, 1.0, 0.2015], ["Si", 0.6, 0.7, 0.2015], ["Si", 0.7, 0.4, 0.2015], ["Si", 0.8, 0.1, 0.2015], ["Si", 0.9, 0.8, 0.2015], ["Si", 1.0, 0.5, 0.2015], ["C", 0.15, 0.05, 0.1679], ["C", 0.45, 0.15, 0.1679], ["C", 0.35, 0.45, 0.1679], ["C", 0.65, 0.55, 0.1679], ["C", 0.55, 0.85, 0.1679], ["C", 0.85, 0.95, 0.1679], ["C", 0.75, 0.25, 0.1679], ["C", 0.05, 0.35, 0.1679], ["C", 0.95, 0.65, 0.1679], ["C", 0.25, 0.75, 0.1679], ["Si", 0.0, 0.0, 0.1343], ["Si", 0.3, 0.1, 0.1343], ["Si", 0.2, 0.4, 0.1343], ["Si", 0.5, 0.5, 0.1343], ["Si", 0.4, 0.8, 0.1343], ["Si", 0.7, 0.9, 0.1343], ["Si", 0.6, 0.2, 0.1343], ["Si", 0.9, 0.3, 0.1343], ["Si", 0.8, 0.6, 0.1343], ["Si", 0.1, 0.7, 0.1343], ["C", 0.25, 0.25, 0.1007], ["C", 0.35, 0.95, 0.1007], ["C", 0.45, 0.65, 0.1007], ["C", 0.55, 0.35, 0.1007], ["C", 0.65, 0.05, 0.1007], ["C", 0.75, 0.75, 0.1007], ["C", 0.85, 0.45, 0.1007], ["C", 0.95, 0.15, 0.1007], ["C", 0.05, 0.85, 0.1007], ["C", 0.15, 0.55, 0.1007], ["Si", 0.0981, 0.1979, 0.0647], ["Si", 0.2045, 0.8998, 0.0654], ["Si", 0.3019, 0.5978, 0.0686], ["Si", 0.3989, 0.2962, 0.0672], ["Si", 0.4962, 0.9983, 0.0656], ["Si", 0.5988, 0.7001, 0.0678], ["Si", 0.6992, 0.4013, 0.0686], ["Si", 0.8027, 0.1023, 0.0663], ["Si", 0.9009, 0.8035, 0.0675], ["Si", 0.9967, 0.5008, 0.068], ["C", 0.1561, 0.0491, 0.0276], ["C", 0.4453, 0.1487, 0.0308], ["C", 0.3491, 0.4471, 0.0355], ["C", 0.6496, 0.5499, 0.0355], ["C", 0.5477, 0.8459, 0.0329], ["C", 0.8555, 0.9532, 0.0312], ["C", 0.7467, 0.2548, 0.0348], ["C", 0.0396, 0.3519, 0.0322], ["C", 0.949, 0.6524, 0.0358], ["C", 0.2549, 0.7429, 0.0346], ["Si", 0.014, 0.9724, 0.9958], ["Si", 0.3, 0.1254, 0.9907], ["Si", 0.1934, 0.413, 0.004], ["Si", 0.5043, 0.4855, 0.0032], ["Si", 0.407, 0.7677, 0.9991], ["Si", 0.6978, 0.9026, 0.0016], ["Si", 0.6018, 0.197, 0.0013], ["Si", 0.8756, 0.3325, 0.9992], ["Si", 0.7947, 0.6167, 0.0035], ["Si", 0.1035, 0.69, 0.0039], ["O", 0.5294, 0.239, 0.5416], ["O", 0.3119, 0.378, 0.7247], ["Dy", 0.537, 0.0472, 0.7836], ["Dy", 0.3203, 0.2584, 0.5177], ["O", 0.4731, 0.737, 0.649], ["Dy", 0.8823, 0.9353, 0.8417], ["O", 0.0717, 0.4845, 0.7771], ["O", 0.5113, 0.9513, 0.8495], ["O", 0.1234, 0.8521, 0.6254], ["O", 0.6962, 0.0261, 0.7332], ["O", 0.8998, 0.3607, 0.58], ["Si", 0.9798, 0.4035, 0.6218], ["O", 0.6415, 0.9451, 0.6573], ["O", 0.0676, 0.2865, 0.647], ["O", 0.8223, 0.886, 0.5173], ["O", 0.9079, 0.0057, 0.6893], ["O", 0.0442, 0.3484, 0.4251], ["O", 0.5884, 0.6468, 0.5112], ["O", 0.0325, 0.2781, 0.9062], ["Si", 0.3306, 0.6043, 0.8617], ["O", 0.0568, 0.8209, 0.9768], ["O", 0.3317, 0.4716, 0.8903], ["O", 0.923, 0.3152, 0.7407], ["O", 0.4744, 0.6974, 0.8683], ["O", 0.7296, 0.7825, 0.8502], ["Dy", 0.5003, 0.0648, 0.5857], ["O", 0.8414, 0.4824, 0.9774], ["Dy", 0.7538, 0.2635, 0.5383], ["Dy", 0.1562, 0.0853, 0.6215], ["Si", 0.8852, 0.7108, 0.7403], ["O", 0.2942, 0.1335, 0.571], ["O", 0.4688, 0.8837, 0.7177], ["O", 0.5556, 0.4646, 0.452], ["Dy", 0.0123, 0.5263, 0.5383], ["O", 0.7354, 0.6394, 0.4444], ["O", 0.8196, 0.5644, 0.7566], ["O", 0.0895, 0.5153, 0.6038], ["Si", 0.7603, 0.9103, 0.5634], ["Si", 0.7574, 0.9415, 0.6939], ["O", 0.0092, 0.0468, 0.9509], ["O", 0.5277, 0.4485, 0.6723], ["O", 0.0506, 0.0481, 0.8034], ["Si", 0.3956, 0.4948, 0.6979], ["O", 0.8871, 0.4821, 0.6569], ["Dy", 0.1329, 0.6932, 0.7946], ["Dy", 0.2441, 0.2683, 0.9005], ["O", 0.455, 0.1537, 0.4262], ["O", 0.3158, 0.1067, 0.7851], ["Dy", 0.3434, 0.9019, 0.8974], ["O", 0.4543, 0.6081, 0.7326], ["Dy", 0.6787, 0.5936, 0.653], ["O", 0.7276, 0.0679, 0.5748], ["O", 0.7722, 0.7718, 0.7058], ["O", 0.2127, 0.7264, 0.8653], ["Si", 0.0228, 0.854, 0.5844], ["Si", 0.5531, 0.6808, 0.5592], ["Dy", 0.2523, 0.6713, 0.6144], ["O", 0.3927, 0.6738, 0.5653], ["Si", 0.8498, 0.9919, 0.4793], ["O", 0.9755, 0.9449, 0.4493], ["Dy", 0.3497, 0.3545, 0.7901], ["O", 0.2513, 0.7498, 0.4251], ["O", 0.4601, 0.6211, 0.9777], ["O", 0.7247, 0.969, 0.447], ["O", 0.3621, 0.8535, 0.9606], ["O", 0.3371, 0.0956, 0.9421], ["O", 0.7474, 0.7576, 0.9779], ["O", 0.8409, 0.2388, 0.9593], ["O", 0.5394, 0.257, 0.8113], ["O", 0.5522, 0.3435, 0.9775], ["O", 0.8613, 0.1454, 0.4943], ["Dy", 0.72, 0.2519, 0.8482], ["O", 0.7623, 0.0795, 0.8086], ["O", 0.2657, 0.5562, 0.6727], ["O", 0.284, 0.802, 0.7661], ["O", 0.5248, 0.8413, 0.4253], ["O", 0.0271, 0.0145, 0.5727], ["O", 0.9792, 0.6537, 0.4258], ["O", 0.8567, 0.8225, 0.5948], ["O", 0.3203, 0.4358, 0.4272], ["O", 0.323, 0.5626, 0.8134], ["O", 0.6498, 0.5906, 0.5889], ["O", 0.8362, 0.0982, 0.8892], ["O", 0.2372, 0.283, 0.9756], ["Si", 0.4815, 0.8893, 0.6669], ["Si", 0.1943, 0.1131, 0.8196], ["O", 0.0328, 0.6744, 0.7211], ["O", 0.7474, 0.2537, 0.4235], ["O", 0.6472, 0.048, 0.9782], ["O", 0.9183, 0.8135, 0.7795], ["Si", 0.933, 0.1656, 0.9244], ["Dy", 0.0835, 0.4591, 0.7028], ["Dy", 0.9062, 0.0983, 0.7514], ["O", 0.7884, 0.4613, 0.5032], ["O", 0.5444, 0.7893, 0.7887], ["O", 0.8475, 0.3867, 0.8186], ["O", 0.22, 0.0494, 0.8656], ["Si", 0.4322, 0.7602, 0.7509], ["O", 0.1799, 0.4117, 0.5209], ["O", 0.1835, 0.0638, 0.4268], ["O", 0.1946, 0.2764, 0.8315], ["Si", 0.5721, 0.7972, 0.8397], ["Si", 0.6696, 0.5478, 0.4806], ["Si", 0.9108, 0.4351, 0.776], ["O", 0.1489, 0.5513, 0.9782], ["O", 0.5998, 0.8492, 0.5647], ["O", 0.0792, 0.7345, 0.5546], ["O", 0.3844, 0.0016, 0.6438]]}, "definitions": "The barrier for holes is the channel's valence edge less the insulator's, and that for electrons is the insulator's conduction edge less the channel's. By our own rule, the glass's valence edge passes over one filled level for every 20 anions, which in oxides usually puts it 0.2 to 0.7 eV under the highest, and with nitrogen can put it further. Its conduction edge passes over up to as many empty levels that are spread over fewer than ten atoms.", "run_times": ["r²SCAN and HSE06 on the channel's crystal in our DFT code (8 atoms): 9 s on 16 vCPUs (AMD EPYC).", "melt, quench and vibrations of the glass with PET-MAD, 6 runs (110 atoms): 1,764 to 3,794 s each on 4 vCPUs (AMD EPYC).", "r²SCAN relaxation of the glass in our DFT code, 6 runs (110 atoms): 126 to 556 s each on 16 vCPUs (AMD EPYC, Intel Xeon).", "levels of the glass in our DFT code, once with HSE06 and twice with dielectric-dependent PBE0, 6 runs (110 atoms): 210 to 660 s each on 16 vCPUs (AMD EPYC, Intel Xeon).", "melt and quench of the insulator on the channel with PET-MAD, 10 runs (238 atoms): 694 to 1,422 s each on 16 vCPUs (AMD EPYC, Intel Xeon).", "r²SCAN relaxation of the stack in our DFT code, 10 runs (238 atoms): 95 to 222 s each on 16 vCPUs (AMD EPYC, Intel Xeon)."]}